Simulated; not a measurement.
{"formula": "K2LiAlF6", "space_group": "R-3m", "property": "electric field gradients and quadrupole couplings", "method": {"name": "r²SCAN", "program": "dft", "known_error": "In our tests on 74 crystals, 83 quadrupole couplings of various elements lay typically 10% from the measured ones, and within 25% four times in five, though small ones can be far off."}, "notes": ["The gradients are for atoms at rest. Vzz is the tensor's principal value of largest size. A coupling is the size of eQVzz/h, for the isotope's tabulated quadrupole moment Q (Stone, IAEA, INDC(NDS)-0833, 2021). A site's number counts its element's sites in the structure's order.", "The remaining notes are on the crystal's structure and ground state.", "The gap of a halide in r²SCAN is typically 25 to 35% too narrow, by our tests."], "values": {"sites": {"K1": {"Vzz_1e21_V_per_m2": 0.28, "asymmetry": 0.0, "isotope": "39K", "quadrupole_coupling_size_MHz": 0.408, "highest_NQR_line_MHz": 0.204}, "K2": {"Vzz_1e21_V_per_m2": 0.29, "asymmetry": 0.0, "isotope": "39K", "quadrupole_coupling_size_MHz": 0.423, "highest_NQR_line_MHz": 0.211}, "Li": {"Vzz_1e21_V_per_m2": 0.065, "asymmetry": 0.0, "isotope": "7Li", "quadrupole_coupling_size_MHz": 0.063, "highest_NQR_line_MHz": 0.032}, "Al1": {"Vzz_1e21_V_per_m2": 0.168, "asymmetry": 0.0, "Vzz_axis": "along c", "isotope": "27Al", "quadrupole_coupling_size_MHz": 0.595, "highest_NQR_line_MHz": 0.178}, "Al2": {"Vzz_1e21_V_per_m2": -0.39, "asymmetry": 0.0, "Vzz_axis": "along c", "isotope": "27Al", "quadrupole_coupling_size_MHz": 1.37, "highest_NQR_line_MHz": 0.411}, "F1": {"Vzz_1e21_V_per_m2": 5.3, "asymmetry": 0.26}, "F2": {"Vzz_1e21_V_per_m2": 6.79, "asymmetry": 0.01}}}, "structure": {"cell": {"a": 5.588, "c": 27.417}, "sites": [["K", "6c", 0, 0, 0.1276], ["K", "6c", 0, 0, 0.2814], ["Li", "6c", 0, 0, 0.4033], ["Al", "3a", 0, 0, 0], ["Al", "3b", 0, 0, 0.5], ["F", "18h", 0.1493, 0.8507, 0.4606], ["F", "18h", 0.1542, 0.8458, 0.0379]], "relaxed_in": "r²SCAN", "starting_structure": "a measured one from the Crystallography Open Database"}, "ground_state": {"method": "r²SCAN", "program": "dft", "energy_above_hull_meV_per_atom": 5, "magnetic_order": "none"}, "notes_on_the_results": {"notes": ["By Löwdin's projections, Al1's p orbital along the axis of Vzz holds 0.39 electrons, and the two across it 0.39 each on average; Al2's p orbital along the axis of Vzz holds 0.41 electrons, and the two across it 0.40 each on average. These counts move charge from anions to cations, so they compare only between sites with like neighbours, and to about 0.03 electron. In our tests an imbalance of under 0.2 electron followed the gradient poorly.", "The remaining notes are on the crystal's structure and ground state.", "The crystal lies 5 meV per atom above another structure of this formula, a measured one (COD 6000427) in space group Fm-3m."]}, "run_times": {"this_property": ["r²SCAN single point with electric field gradients (20 atoms, 196 k-points): 13 s on 4 vCPUs (AMD EPYC).", "r²SCAN single point (20 atoms, 196 k-points): 16 s on 4 vCPUs (AMD EPYC).", "Together these used 1.9 vCPU-minutes."]}}